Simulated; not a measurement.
{"formula": "C14H18ClCuN4S2", "space_group": "P-1", "property": "electric field gradients and quadrupole couplings", "method": {"name": "r²SCAN+rVV10", "program": "dft", "known_error": "In our tests on 74 crystals, 83 quadrupole couplings of various elements lay typically 10% from the measured ones, and within 25% four times in five, though small ones can be far off."}, "notes": ["The gradients are for atoms at rest. Vzz is the tensor's principal value of largest size. A coupling is the size of eQVzz/h, for the isotope's tabulated quadrupole moment Q (Stone, IAEA, INDC(NDS)-0833, 2021). A site's number counts its element's sites in the structure's order.", "Our tests had no ²H, and no ¹⁴N in a molecule. Where water or a CH₃, NH₃ or NH₄ group turns, a measured coupling is an average, and can be far smaller.", "The remaining notes are on the crystal's structure and ground state.", "r²SCAN binds monovalent Cu in halides too weakly against divalent Cu and the metal, by 0.3 to 0.5 eV for each Cu atom in our tests against measurement. So it makes the real CuCl, CuBr and CuI unstable, and halides with less Cu too stable.", "r²SCAN+rVV10 puts Cu's and Ag's filled d levels too high, so such a compound's gap is typically 0.6 to 1.1 eV too narrow, and can close."], "caution": "Some of these results are doubtful; see the notes after them.", "values": {"sites": {"N1": {"Vzz_1e21_V_per_m2": -4.89, "asymmetry": 0.42, "isotope": "14N", "quadrupole_coupling_size_MHz": 2.42, "highest_NQR_line_MHz": 2.07}, "N2": {"Vzz_1e21_V_per_m2": -8.96, "asymmetry": 0.31, "isotope": "14N", "quadrupole_coupling_size_MHz": 4.43, "highest_NQR_line_MHz": 3.66}, "N3": {"Vzz_1e21_V_per_m2": -4.15, "asymmetry": 0.57, "isotope": "14N", "quadrupole_coupling_size_MHz": 2.05, "highest_NQR_line_MHz": 1.83}, "N4": {"Vzz_1e21_V_per_m2": -6.86, "asymmetry": 0.24, "isotope": "14N", "quadrupole_coupling_size_MHz": 3.39, "highest_NQR_line_MHz": 2.75}, "H1": {"Vzz_1e21_V_per_m2": 2.92, "asymmetry": 0.08, "isotope": "2H", "quadrupole_coupling_size_MHz": 0.202, "highest_NQR_line_MHz": 0.155}, "H2": {"Vzz_1e21_V_per_m2": 3.08, "asymmetry": 0.15, "isotope": "2H", "quadrupole_coupling_size_MHz": 0.213, "highest_NQR_line_MHz": 0.168}, "H3": {"Vzz_1e21_V_per_m2": 2.81, "asymmetry": 0.08, "isotope": "2H", "quadrupole_coupling_size_MHz": 0.194, "highest_NQR_line_MHz": 0.149}, "H4": {"Vzz_1e21_V_per_m2": 2.89, "asymmetry": 0.06, "isotope": "2H", "quadrupole_coupling_size_MHz": 0.2, "highest_NQR_line_MHz": 0.153}, "H5": {"Vzz_1e21_V_per_m2": 3.28, "asymmetry": 0.17, "isotope": "2H", "quadrupole_coupling_size_MHz": 0.227, "highest_NQR_line_MHz": 0.179}, "H6": {"Vzz_1e21_V_per_m2": 2.82, "asymmetry": 0.05, "isotope": "2H", "quadrupole_coupling_size_MHz": 0.195, "highest_NQR_line_MHz": 0.148}, "H7": {"Vzz_1e21_V_per_m2": 2.76, "asymmetry": 0.03, "isotope": "2H", "quadrupole_coupling_size_MHz": 0.191, "highest_NQR_line_MHz": 0.144}, "H8": {"Vzz_1e21_V_per_m2": 2.75, "asymmetry": 0.03, "isotope": "2H", "quadrupole_coupling_size_MHz": 0.19, "highest_NQR_line_MHz": 0.144}, "H9": {"Vzz_1e21_V_per_m2": 2.73, "asymmetry": 0.07, "isotope": "2H", "quadrupole_coupling_size_MHz": 0.188, "highest_NQR_line_MHz": 0.145}, "H10": {"Vzz_1e21_V_per_m2": 2.8, "asymmetry": 0.04, "isotope": "2H", "quadrupole_coupling_size_MHz": 0.193, "highest_NQR_line_MHz": 0.147}, "H11": {"Vzz_1e21_V_per_m2": 2.78, "asymmetry": 0.05, "isotope": "2H", "quadrupole_coupling_size_MHz": 0.192, "highest_NQR_line_MHz": 0.146}, "H12": {"Vzz_1e21_V_per_m2": 2.72, "asymmetry": 0.05, "isotope": "2H", "quadrupole_coupling_size_MHz": 0.188, "highest_NQR_line_MHz": 0.143}, "H13": {"Vzz_1e21_V_per_m2": 2.56, "asymmetry": 0.17, "isotope": "2H", "quadrupole_coupling_size_MHz": 0.177, "highest_NQR_line_MHz": 0.14}, "H14": {"Vzz_1e21_V_per_m2": 2.79, "asymmetry": 0.08, "isotope": "2H", "quadrupole_coupling_size_MHz": 0.193, "highest_NQR_line_MHz": 0.149}, "H15": {"Vzz_1e21_V_per_m2": 3.26, "asymmetry": 0.14, "isotope": "2H", "quadrupole_coupling_size_MHz": 0.226, "highest_NQR_line_MHz": 0.177}, "H16": {"Vzz_1e21_V_per_m2": 2.8, "asymmetry": 0.07, "isotope": "2H", "quadrupole_coupling_size_MHz": 0.194, "highest_NQR_line_MHz": 0.149}, "H17": {"Vzz_1e21_V_per_m2": 2.82, "asymmetry": 0.07, "isotope": "2H", "quadrupole_coupling_size_MHz": 0.195, "highest_NQR_line_MHz": 0.15}, "H18": {"Vzz_1e21_V_per_m2": 2.72, "asymmetry": 0.07, "isotope": "2H", "quadrupole_coupling_size_MHz": 0.188, "highest_NQR_line_MHz": 0.144}, "Cu": {"Vzz_1e21_V_per_m2": 4.52, "asymmetry": 0.31, "Vzz_axis": "at 85° to its shortest bond (to N)", "isotope": "63Cu", "quadrupole_coupling_size_MHz": 24.0, "highest_NQR_line_MHz": 12.2}, "C1": {"Vzz_1e21_V_per_m2": 3.97, "asymmetry": 0.39}, "C2": {"Vzz_1e21_V_per_m2": 2.79, "asymmetry": 0.16}, "C3": {"Vzz_1e21_V_per_m2": 3.26, "asymmetry": 0.36}, "C4": {"Vzz_1e21_V_per_m2": 3.25, "asymmetry": 0.62}, "C5": {"Vzz_1e21_V_per_m2": 2.85, "asymmetry": 0.11}, "C6": {"Vzz_1e21_V_per_m2": 3.17, "asymmetry": 0.59}, "C7": {"Vzz_1e21_V_per_m2": 1.18, "asymmetry": 0.4}, "C8": {"Vzz_1e21_V_per_m2": 1.16, "asymmetry": 0.45}, "C9": {"Vzz_1e21_V_per_m2": 4.03, "asymmetry": 0.35}, "C10": {"Vzz_1e21_V_per_m2": 2.98, "asymmetry": 0.81}, "C11": {"Vzz_1e21_V_per_m2": 3.09, "asymmetry": 0.1}, "C12": {"Vzz_1e21_V_per_m2": 2.8, "asymmetry": 0.1}, "C13": {"Vzz_1e21_V_per_m2": 3.16, "asymmetry": 0.36}, "C14": {"Vzz_1e21_V_per_m2": 2.96, "asymmetry": 0.85}, "S1": {"Vzz_1e21_V_per_m2": 17.3, "asymmetry": 0.6, "isotope": "33S", "quadrupole_coupling_size_MHz": 29.0, "highest_NQR_line_MHz": 15.3}, "S2": {"Vzz_1e21_V_per_m2": 17.5, "asymmetry": 0.47, "isotope": "33S", "quadrupole_coupling_size_MHz": 29.3, "highest_NQR_line_MHz": 15.2}, "Cl": {"Vzz_1e21_V_per_m2": 5.99, "asymmetry": 0.56, "isotope": "35Cl", "quadrupole_coupling_size_MHz": 11.8, "highest_NQR_line_MHz": 6.22}}}, "structure": {"cell": {"a": 8.749, "b": 9.33, "c": 11.205, "alpha": 68.23, "beta": 77.7, "gamma": 78.38}, "sites": [["N", "2i", 0.0018, 0.1266, 0.1173], ["N", "2i", 0.1586, 0.3522, 0.796], ["N", "2i", 0.3543, 0.2773, -0.0047], ["N", "2i", 0.4674, 0.0974, 0.6688], ["H", "2i", 0.0484, 0.7574, 0.3671], ["H", "2i", 0.092, 0.8706, 0.925], ["H", "2i", 0.0679, 0.1501, 0.8332], ["H", "2i", 0.1296, 0.678, 0.5369], ["H", "2i", 0.1124, 0.1054, 0.0702], ["H", "2i", 0.1569, 0.5241, -0.0452], ["H", "2i", 0.1263, 0.2115, 0.3097], ["H", "2i", 0.1127, 1.0144, 0.3991], ["H", "2i", 0.2397, 0.5647, 0.7383], ["H", "2i", 0.1146, 0.4806, 0.1255], ["H", "2i", 0.2297, 0.0702, 0.2418], ["H", "2i", 0.2526, 0.609, 1.0326], ["H", "2i", 0.2832, 0.2975, 0.9262], ["H", "2i", 0.3731, 0.1073, 0.5109], ["H", "2i", 0.4453, 0.1883, 0.0061], ["H", "2i", 0.3896, 0.3812, 0.3915], ["H", "2i", 0.4005, 0.6086, 0.2964], ["H", "2i", 0.4331, 0.8821, 0.1874], ["Cu", "2i", 0.394, 0.8889, 0.7781], ["C", "2i", -0.0214, 0.1137, 0.2409], ["C", "2i", 0.0131, 0.3202, 0.6512], ["C", "2i", 0.0304, 0.4702, 0.5626], ["C", "2i", 0.0782, 0.267, 0.7649], ["C", "2i", 0.1107, 0.5602, 0.5978], ["C", "2i", 0.173, 0.4964, 0.7129], ["C", "2i", 0.1204, 0.0999, 0.3009], ["C", "2i", 0.2079, 0.5039, 0.0412], ["C", "2i", 0.3371, 0.3694, 0.0632], ["C", "2i", 0.4227, 0.1737, 0.5512], ["C", "2i", 0.4328, 0.3295, 0.4838], ["C", "2i", 0.4509, 0.6648, 0.3452], ["C", "2i", 0.4962, 0.4164, 0.5347], ["C", "2i", 0.5311, 0.1796, 0.7176], ["S", "2i", 0.2028, 0.8834, 0.6704], ["S", "2i", 0.449, 0.3387, 0.1782], ["Cl", "2i", 0.2944, 0.9334, 0.9819]], "relaxed_in": "r²SCAN+rVV10", "starting_structure": "a measured one from the Crystallography Open Database"}, "ground_state": {"method": "r²SCAN+rVV10", "program": "dft", "energy_above_hull_meV_per_atom": 169, "magnetic_order": "none"}, "notes_on_the_results": {"notes": ["By Löwdin's projections, Cu's d orbitals hold 9.76 electrons, and dxy + dx²−y² − (dxz + dyz)/2 − dz² is −0.04, with z along the axis of Vzz. These counts move charge from anions to cations, so they compare only between sites with like neighbours, and to about 0.03 electron. A positive imbalance makes Vzz more positive, but uneven p orbitals, which aren't counted, often outweigh it.", "Where the asymmetry is near 1, Vzz's sign and axis say little.", "The remaining notes are on the crystal's structure and ground state.", "The crystal's relaxation moved far from the starting structure.", "Its volume ends 9% smaller than in the measured structure from which it began. The calculation leaves out thermal and zero-point expansion."]}, "run_times": {"this_property": ["r²SCAN+rVV10 single point with electric field gradients (80 atoms, 48 k-points): 74 s on 16 vCPUs (Intel Xeon).", "r²SCAN+rVV10 single point (80 atoms, 48 k-points): 1.8 min on 16 vCPUs (Intel Xeon).", "Together these used 49 vCPU-minutes."]}}